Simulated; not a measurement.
{"property": "segregation of a dopant, solute or vacancy to a planar fault", "host": "Ir", "host_structure": "fcc", "fault": "coherent twin boundary on (1 1 1)", "guest": "S on a site of Ir", "series": ["Guests on sites of Ir at the coherent twin boundary on (1 1 1) in fcc Ir"], "definition": "A segregation energy is that of the cell with the guest at a site, less that with it at the reference, 8.9 Å from the fault's middle. A negative one means that the fault binds the guest.", "method": "r²SCAN, with plane waves and PAW, in a fixed periodic cell of 192 sites, in which the faults lie 18 Å apart and the guest 9.4 Å from its images. The learned potential PET-MAD, which knows no charge, relaxed 15 starts, with the guest or its neighbours pushed off each site. r²SCAN relaxed every atom, from each ideal site and from a form off it, keeping each start's symmetry. The plane waves faded out smoothly about a cutoff of 570 eV, with Gaussian smearing of 0.2 eV, and energies are taken to zero width. It was relaxed on 4×4×1 k-points, and its energy is on 7×7×2. The DFT code's search for lower electronic states ran on each final structure, on the coarser mesh, and included magnetic ones. PBEsol and RPBE repeated the main sites as single points on r²SCAN's structures, at 330 and 330 eV. The structures were scaled by 0.996 for PBEsol and 1.011 for RPBE, which brings the pure host to that functional's own volume. There is no spin–orbit coupling, and no vibration or temperature. Neighbours are listed out to 3.32 Å, or to 1.22 times the nearest one's distance if that is more.", "known_errors": "No segregation energy has been checked directly. The changes that they imply in an intrinsic fault's energy missed their check against four measured alloys of Cu and Ag, with 5 to 10% of solute: all fell, as measured, but the median error was 75% (8 mJ/m²), and the three of Cu fell too far. Wider or longer cells, or denser k-meshes, moved the energies of ten substitutional solutes in nonmagnetic elemental metals by 0.005 eV (5%) on average, and at most by 0.02. Larger cells weren't tried in compounds. A search with three times the starts and no symmetry changed one of 13 cases drawn at random, none of them an interstitial, by over 0.01 eV. That was Ni in TiN, by 0.06, which can leave its site in several directions. A metal's expansion is an estimate, corrected by the finer mesh's stress and a guessed stiffness, and can differ by 0.05 Å from its relaxed structure's.", "doubts": ["Some of these results are doubtful; see the notes after them."], "segregation_energy_on_the_site_nearest_the_fault's_middle_eV": {"r2SCAN": -0.204, "PBEsol": -0.19, "RPBE": -0.185}, "agreement": "The methods agree on the sign. They span 0.019, or 10% of their mean size.", "sites": [{"height_ang": 0.0, "segregation_energy_eV": {"r2SCAN": -0.204, "PBEsol": -0.19, "RPBE": -0.185}, "r2SCAN": {"without_the_guest": {"stacking": "hexagonal", "neighbours_ang": "6 Ir at 2.719, 6 Ir at 2.727", "bader_charge_e": -0.02}, "neighbours_ang": "4 Ir at 2.343, 3 Ir at 2.833, 2 Ir at 2.951, 2 Ir at 3.213, 1 Ir at 3.250, 1 Ir at 3.312", "move_off_the_site_ang": 0.62, "bader_charge_e": -0.19, "segregation_on_the_coarser_mesh_eV": -0.201}}, {"height_ang": -2.23, "segregation_energy_eV": {"r2SCAN": -0.13, "PBEsol": -0.118, "RPBE": -0.109}, "r2SCAN": {"without_the_guest": {"stacking": "cubic", "neighbours_ang": "3 Ir at 2.710, 6 Ir at 2.719, 3 Ir at 2.727", "bader_charge_e": 0.01}, "neighbours_ang": "4 Ir at 2.348, 3 Ir at 2.814, 1 Ir at 2.849, 2 Ir at 3.174, 2 Ir at 3.200, 1 Ir at 3.265", "move_off_the_site_ang": 0.6, "bader_charge_e": -0.18, "segregation_on_the_coarser_mesh_eV": -0.138}}, {"height_ang": -4.44, "segregation_energy_eV": {"r2SCAN": 0.041}, "r2SCAN": {"without_the_guest": {"stacking": "cubic", "neighbours_ang": "3 Ir at 2.710, 9 Ir at 2.720", "bader_charge_e": 0.0}, "neighbours_ang": "4 Ir at 2.346, 1 Ir at 2.811, 2 Ir at 2.816, 1 Ir at 2.837, 2 Ir at 3.182, 2 Ir at 3.195, 1 Ir at 3.263", "move_off_the_site_ang": 0.61, "bader_charge_e": -0.19, "segregation_on_the_coarser_mesh_eV": 0.039}}, {"height_ang": -6.66, "segregation_energy_eV": {"r2SCAN": 0.021}, "r2SCAN": {"without_the_guest": {"stacking": "cubic", "neighbours_ang": "12 Ir at 2.720", "bader_charge_e": 0.0}, "neighbours_ang": "2 Ir at 2.344, 2 Ir at 2.353, 2 Ir at 2.817, 1 Ir at 2.825, 1 Ir at 2.837, 2 Ir at 3.187, 2 Ir at 3.203, 1 Ir at 3.263", "move_off_the_site_ang": 0.61, "bader_charge_e": -0.19, "segregation_on_the_coarser_mesh_eV": 0.019}}, {"height_ang": -8.88, "role": "the reference", "stands_at_eV": 0.0, "r2SCAN": {"without_the_guest": {"stacking": "cubic", "neighbours_ang": "12 Ir at 2.719", "bader_charge_e": 0.0}, "neighbours_ang": "2 Ir at 2.344, 2 Ir at 2.349, 3 Ir at 2.818, 1 Ir at 2.841, 2 Ir at 3.187, 2 Ir at 3.202, 1 Ir at 3.262", "move_off_the_site_ang": 0.61, "bader_charge_e": -0.19}}], "change_in_the_fault's_energy_for_each_percent_of_those_sites_mJ_per_m2": {"about": "It's an estimate for dilute guests spread at random, with no segregation. One part sums the energies on the 5 atomic planes of Ir nearest the fault, and is uncertain by about 2.6, from the reference alone. The other is from the fault's own stress, as each per cent changes the lattice by +0.057%, taken as alike along all axes.", "r2SCAN": -10.1, "its_parts": {"from_the_sites": -9.6, "from_the_lattice": -0.5}}, "relaxation_volume_at_the_reference_from_the_cell's_pressure_r2SCAN_ang3": 2.4, "clean_fault_r2SCAN": {"energy_mJ_per_m2": 203, "expansion_along_the_normal_ang": 0.0, "volume_for_each_site_ang3": 14.22}, "perfect_crystal_r2SCAN": {"space_group": "Fm-3m (225)", "unstrained_cell_to_which_the_indices_refer": {"a_ang": 3.845, "b_ang": 3.845, "c_ang": 3.845, "alpha": 90.0, "beta": 90.0, "gamma": 90.0}, "bulk_modulus_at_fixed_shape_and_sites_GPa": 377}, "structures_r2SCAN": {"about": "The atoms are those nearest the guest, in Å from it, with z along the fault's normal.", "cell_ang": [[8.157, -4.709, 0.0], [0.0, 9.419, 0.0], [0.0, 0.0, 35.528]], "at_a_height_of_0.0_ang": ["S 0.000 0.000 0.000", "Ir -0.899 -2.129 0.373", "Ir -2.294 0.286 0.373", "Ir -0.915 1.061 -1.881", "Ir 0.461 -1.323 -1.881", "Ir 1.839 1.062 -1.872", "Ir 1.846 -2.118 0.373", "Ir -0.911 2.657 0.373", "Ir -0.908 1.051 2.604", "Ir 0.456 -1.312 2.604", "Ir 1.809 2.631 0.362", "Ir 3.183 0.251 0.362", "Ir -2.292 -1.324 -1.886", "Ir 1.806 1.043 2.573", "Ir -2.260 -1.305 2.591", "Ir 3.161 -1.298 -1.857", "Ir 0.456 3.386 -1.857", "Ir -0.921 -0.532 -4.098", "Ir -3.654 -2.110 0.359", "Ir -0.917 -3.680 -1.888", "Ir -3.646 1.045 -1.888", "Ir 3.147 -1.295 2.577", "Ir 0.451 3.373 2.577", "Ir 0.424 -4.453 0.357", "Ir -3.645 2.594 0.357", "Ir 0.435 1.824 -4.083", "Ir 1.798 -0.535 -4.083", "Ir -2.275 3.395 -1.879", "Ir 1.802 -3.668 -1.879", "Ir -0.916 -3.669 2.594"], "at_the_reference": ["S 0.000 0.000 0.000", "Ir 2.300 0.255 0.374", "Ir 0.929 -2.119 0.374", "Ir 0.936 1.050 -1.881", "Ir -0.441 -1.336 -1.881", "Ir 0.920 2.635 0.384", "Ir -1.822 -2.115 0.384", "Ir -1.826 1.054 -1.873", "Ir 0.923 -0.533 2.633", "Ir -3.156 0.248 0.368", "Ir -1.792 2.609 0.368", "Ir -1.801 -0.532 2.594", "Ir -0.440 1.825 2.594", "Ir 2.310 -1.334 -1.878", "Ir -3.145 -1.309 -1.841", "Ir -0.439 3.378 -1.841", "Ir 2.263 1.819 2.584", "Ir -0.444 -2.869 2.584", "Ir 3.663 1.036 -1.872", "Ir 0.934 -3.691 -1.872", "Ir 0.937 -0.541 -4.106", "Ir 3.667 -2.117 0.359", "Ir -3.129 1.807 2.570", "Ir -1.783 -0.543 -4.086", "Ir -0.421 1.816 -4.086", "Ir 2.290 3.384 -1.864", "Ir -1.786 -3.676 -1.864", "Ir 3.658 2.583 0.365", "Ir -0.407 -4.459 0.365", "Ir 2.287 -2.891 2.580"]}, "notes_on_the_results": {"doubts": ["The guest lies 0.61 Å off its site at the reference, and not every direction was tried at each site. "]}, "run_times": ["r²SCAN relaxation of the perfect crystal, in the DFT code (1 atoms): 14 s on 8 vCPUs (AMD EPYC).", "r²SCAN relaxation of a fault, with single points of it and of the perfect crystal, in the DFT code, in which at least one calculation stopped for want of memory (16 atoms): 831 s on 16 vCPUs (AMD EPYC).", "a search of a guest's sites and forms on the learned potential PET-MAD (192 atoms): 144 s on 16 vCPUs (AMD EPYC).", "r²SCAN runs of the wide cell without a guest, in the DFT code (192 atoms): 112 s on 16 vCPUs (AMD EPYC).", "r²SCAN runs of the wide cell without a guest, in the DFT code (192 atoms): 569 s on 32 vCPUs (AMD EPYC).", "r²SCAN relaxation and single point of a guest at one site, in the DFT code, 10 runs (192 atoms): 2,425 to 5,811 s each on 32 vCPUs (AMD EPYC, Intel Xeon).", "PBEsol search for the perfect crystal's volume, in the DFT code (1 atoms): 5 s on 8 vCPUs (AMD EPYC).", "PBEsol single points on r²SCAN's structures, in the DFT code, 3 runs (192 atoms): 2,080 to 2,737 s each on 16 vCPUs (AMD EPYC).", "RPBE search for the perfect crystal's volume, in the DFT code (1 atoms): 4 s on 8 vCPUs (AMD EPYC).", "RPBE single points on r²SCAN's structures, in the DFT code, 3 runs (192 atoms): 1,729 to 2,261 s each on 16 vCPUs (AMD EPYC, Intel Xeon)."]}